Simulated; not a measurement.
{"formula": "In5SnBi", "space_group": "P4/mmm", "property": "relaxed structure and formation energy", "method": {"name": "r²SCAN", "program": "dft", "known_error": "On alloys and other crystals with few anions or none in our tests, it missed measured formation enthalpies by 0.05 eV per atom and volumes by 1.5% on average. Its competing phases and elements may have used any of our builds. Put on one zero, their energies agreed within 0.13 meV per atom in nine of ten, but about one magnetic run in fifty ended in another state."}, "notes": ["A learned potential took the relaxation's first steps, and DFT finished it. No distortion of lower symmetry was looked for, except any that an order of spins or orbitals brings, so the crystal may be unstable against one.", "The hull is built from a list of measured and predicted phases of these elements, in the same method. Most of those were relaxed by a learned potential and then loosely by DFT, which in a few left the potential's cell as it was.", "Without spin–orbit coupling, which lowers free atoms of Tl, Pb, Bi and Po, the cohesive energy is too high.", "The states at the Fermi level are averaged over about 0.1 eV.", "A label such as In1 counts that element's sites, in the structure's order.", "The formation energy is relative to tetragonal In, grey Sn and rhombohedral Bi.", "Our list of phases has no other structure of this formula, so none was compared.", "r²SCAN puts grey tin, the reference for Sn, about 0.1 eV per atom too far below white tin, the metal (against the real difference in Mehl et al., arXiv:2010.07168). So a metal's formation energy can be about 0.1 eV too high for each Sn atom, as our fit to measured intermetallics also finds, with a wide scatter. That changes its energy above the hull only where elemental Sn is a competing phase."], "values": {"formation_energy_eV_per_atom": 0.063, "energy_above_hull_meV_per_atom": 99, "cohesive_energy_eV_per_atom": 2.44, "band_gap_eV": 0.0, "states_at_fermi_level_per_eV_per_atom": 0.47, "unenhanced_sommerfeld_coefficient_mJ_per_K2_per_mol_of_atoms": 1.1, "density_g_per_cm3": 7.44, "volume_Å3_per_atom": 28.76, "magnetic_order": "none", "formation_energy_with_spin_orbit_eV_per_atom": 0.063, "band_gap_with_spin_orbit_eV": 0.0, "states_at_fermi_level_with_spin_orbit_per_eV_per_atom": 0.46, "dimensions_of_bonding": 3, "is_polar": false, "nearest_neighbours_Å": {"In–In": 3.18, "In–Sn": 3.18, "In–Bi": 3.25}, "neighbours": {"In1": "4 Sn at 3.18 Å and 8 In at 3.46 Å [cuboctahedron]", "In2": "6 In (4 at 3.18 and 2 at 3.46 Å), 2 Bi at 3.25 Å and 2 Sn at 3.46 Å", "Sn": "12 In (4 at 3.18 and 8 at 3.46 Å) [cuboctahedron]", "Bi": "8 In at 3.25 Å"}, "lowest_mixture_of_other_formulas": [{"formula": "In", "space_group": "Cmce", "share_of_atoms": 0.571, "formation_energy_eV_per_atom": -0.019, "lies_below_the_elements_reference": true, "structure_is_by_analogy": true}, {"formula": "InBi", "space_group": "F-43m", "share_of_atoms": 0.286, "formation_energy_eV_per_atom": -0.087, "structure_is_from": "the Materials Project"}, {"formula": "Sn", "share_of_atoms": 0.143}], "energy_above_that_mixture_meV_per_atom": 99}, "structure": {"cell": {"a": 4.5, "c": 9.942}, "sites": [["In", "1a", 0, 0, 0], ["In", "4i", 0, 0.5, 0.2644], ["Sn", "1c", 0.5, 0.5, 0], ["Bi", "1d", 0.5, 0.5, 0.5]], "relaxed_in": "r²SCAN", "before_relaxation": {"source": "a calculated one from the Alexandria database", "space_group": "P4/mmm", "cell": {"a": 4.556, "c": 9.954}, "sites": [["In", "1a", 0, 0, 0], ["In", "4i", 0, 0.5, 0.2642], ["Sn", "1c", 0.5, 0.5, 0], ["Bi", "1d", 0.5, 0.5, 0.5]]}}, "notes_on_the_results": {"notes": ["The values with spin–orbit coupling rest on a further run, with no atom moved. All the others leave it out. The coupling's change in the states at the Fermi level is only rough, above all near a band's edge, since its tetrahedra aren't corrected for the bands' curvature.", "The InBi in the mixture lies 63 meV per atom below a measured form, which is in space group P4/nmm (COD 9008957).", "No moments survive from a start with parallel spins."]}, "run_times": {"relaxation_and_ground_state": ["The learned potential PET-MAD, first guess at the structure, which DFT may not use (7 atoms): 17 s on 4 vCPUs (Intel Xeon).", "r²SCAN single point, 3 runs (7 atoms): from 8 s (192 k-points, light settings) to 11 s (192 k-points, spin-polarised, light settings) on 4 vCPUs (AMD EPYC), summing to 29 s.", "r²SCAN relaxation (7 atoms, 192 k-points, 6 steps): 20 s on 4 vCPUs (AMD EPYC).", "r²SCAN relaxation (7 atoms, 432 k-points, 9 steps): 15 s on 16 vCPUs (AMD EPYC).", "r²SCAN single point with band energies (7 atoms, 216 k-points, bands at 115 k-points): 21 s on 4 vCPUs (AMD EPYC).", "r²SCAN single point with density of states (7 atoms, 147 k-points, 1,176-point k-mesh for the density of states): 16 s on 4 vCPUs (AMD EPYC).", "r²SCAN+SOC single point with density of states (7 atoms, 147 k-points, 1,176-point k-mesh for the density of states): 18 s on 16 vCPUs (AMD EPYC).", "Together these used 16 vCPU-minutes."]}}